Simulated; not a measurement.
{"subject": "Segregation of B as an interstitial to the coincidence interface of Al3Sc(111) with Ta-terminated WC-type TaN(0001)", "series": ["Guests as interstitials at the coincidence interface of Al3Sc(111) with Ta-terminated WC-type TaN(0001), in which the guest changes", "B as an interstitial at the interfaces of Al3Sc (L12), in which the other material or the faces that meet changes"], "method": "Plane-wave PAW r²SCAN, at a cutoff of 510 eV, with no spin–orbit coupling, zero-point energy or entropy. The periodic cell has 156 sites and one guest for every 0.87 nm² of the interface, 10.0 Å from its images. Its size is fixed, and its second interface, whose atoms are held, is 14.3 Å away across the Al3Sc. The learned potential PET-MAD proposed forms at the interface from 57 starts. r²SCAN relaxed 5 of those forms, mostly the likeliest to be lowest. The perfect crystal, in a cell of 108 sites, was searched likewise. Throughout, the perfect crystal included, the guest is an added atom. It may prefer another sort of site, which isn't compared here. A guest beside a vacancy wasn't tried, and a large one may lie lower there. Nor was it tried on the sites of the TaN or inside that, where it may lie lower. Relaxations ran to 0.015 eV/Å, looser than the program's default, on 4 k-points with a Gaussian smearing of 0.25 eV. Each energy is a single point on 27 k-points, at a smearing of 0.15 eV, with a search for lower electronic states, extrapolated to no smearing. In those the program solves a few k-points and interpolates to the rest, which isn't its default, and the search's trials take a coarser mesh. The other cells' meshes are about as dense. The other methods are such single points on r²SCAN's lowest structures, scaled to their own volume of Al3Sc: PBEsol (480 eV, lengths × 0.9961) and RPBE (480 eV, lengths × 1.0128). Neighbours are an element's atoms up to 1.25 times as far as its nearest. A Bader charge is left out where the program warned that the basins are ill-defined. A segregation energy is a form's energy less that of the guest's lowest form in the perfect crystal, so a negative one means that the interface binds it. Whether the guest would dissolve or precipitate isn't tested.", "known_errors": "In our tests on 6 cases at interfaces, twice the area moved the lowest segregation energy by 0.04 eV on average (8% of the mean size, and at most 0.11 eV), and the change in the work of separation by 0.07 eV on average (8% of the mean size, and at most 0.18 eV). Harder searches on other potentials found a form over 0.05 eV lower, in the bulk or at the interface, in none of 20 random cases, and on the faces in 4 of 20. None of those tests had a compound wire or SiO2. An added guest in a conducting compound has many forms. ", "lab_check": "Too few measurements could be compared to pass or fail our segregation energies at interfaces. Against the only one, a loosely measured enthalpy at Al's interface with Al₂O₃, r²SCAN bound the guest too weakly, by 57% of the measured size.", "clean_interface": {"method": "r²SCAN", "surface_cells_of_wire_and_partner": [1, 4], "angle_between_their_shortest_lattice_vectors_deg": 0.0, "wire_strain_percent": 0, "partner_principal_strains_percent": [-1.6, -1.6], "wire_thickness_A": 14.3, "partner_thickness_A": 11.1, "wire_atoms_in_a_full_layer": 12, "wire_atoms_added_at_the_interface": 0, "wires_outer_layers": [{"atoms": 12, "spacing_from_the_partners_first_layer_A": 2.37}], "pairs_across_the_interface": {"Al-N": {"shortest_A": 3.78}, "Al-Ta": {"shortest_A": 2.82, "within_3.49_A": {"pairs_per_nm2": 31.1, "mean_A": 2.85}}, "Sc-N": {"shortest_A": 4.02}, "Sc-Ta": {"shortest_A": 3.06, "within_4.08_A": {"pairs_per_nm2": 10.4, "mean_A": 3.06}}}, "work_of_separation_J_m2": 4.36, "work_of_parting_one_layer_within_the_wire_J_m2": 2.73, "found_by": "learned potentials' searches over translations and the number of the wire's formula units, with the lowest forms relaxed in r²SCAN. The orientation and termination were chosen, and the interface was kept sharp."}, "in_the_perfect_crystal": [{"form": "interstitial", "r²SCAN": {"nearest_site_of_the_clean_cell_A": 2.04, "guest_to_neighbours_A": {"Al": [2.08, 2.08, 2.08, 2.08], "Sc": [2.21, 2.21]}, "guest_Voronoi_volume_A3": 9.5, "largest_move_of_the_host_A": 0.17, "guest_Bader_charge_e": -3.5}}, {"form": "interstitial", "r²SCAN": {"nearest_site_of_the_clean_cell_A": 1.1, "guest_to_neighbours_A": {"Al": [2.02, 2.24, 2.25, 2.25, 2.25]}, "guest_Voronoi_volume_A3": 11.6, "largest_move_of_the_host_A": 0.92, "above_the_lowest_eV": 0.64}}], "at_the_interface": [{"form": "interstitial, 0.5 Å from the plane", "such_places_per_nm2": 3.46, "r²SCAN": {"nearest_site_of_the_clean_cell_A": 1.74, "guest_to_neighbours_A": {"Al": [2.1, 2.1, 2.11], "Ta": [2.36, 2.36, 2.36]}, "guest_Voronoi_volume_A3": 11.0, "largest_move_of_the_host_A": 0.36, "guest_Bader_charge_e": -3.03, "segregation_energy_eV": -0.92}}, {"form": "interstitial, 0.2 Å from the plane", "such_places_per_nm2": 10.37, "r²SCAN": {"nearest_site_of_the_clean_cell_A": 1.91, "guest_to_neighbours_A": {"Al": [2.04, 2.04], "Sc": [2.17], "Ta": [2.21, 2.21, 2.22]}, "guest_Voronoi_volume_A3": 10.0, "largest_move_of_the_host_A": 0.17, "segregation_energy_eV": -0.8}}, {"form": "interstitial, 2.4 Å from the plane", "such_places_per_nm2": 10.37, "r²SCAN": {"nearest_site_of_the_clean_cell_A": 2.01, "guest_to_neighbours_A": {"Al": [2.1, 2.1, 2.1, 2.1], "Sc": [2.21, 2.22]}, "guest_Voronoi_volume_A3": 9.8, "largest_move_of_the_host_A": 0.21, "segregation_energy_eV": -0.12}}, {"form": "interstitial, 4.2 Å from the plane", "such_places_per_nm2": 10.37, "r²SCAN": {"nearest_site_of_the_clean_cell_A": 0.99, "guest_to_neighbours_A": {"Al": [2.08, 2.29, 2.29, 2.3, 2.3], "Sc": [2.81, 2.88, 2.89, 2.91]}, "guest_Voronoi_volume_A3": 12.0, "largest_move_of_the_host_A": 1.08, "segregation_energy_eV": 0.25}}, {"form": "interstitial, 2.4 Å from the plane", "such_places_per_nm2": 3.46, "r²SCAN": {"nearest_site_of_the_clean_cell_A": 2.03, "guest_to_neighbours_A": {"Al": [2.21, 2.22, 2.23, 2.24, 2.26, 2.28]}, "guest_Voronoi_volume_A3": 11.2, "largest_move_of_the_host_A": 0.19, "guest_Bader_charge_e": -3.34, "segregation_energy_eV": 0.41}}], "lowest_form": {"segregation_energy_eV": {"r²SCAN": -0.92, "PBEsol": -0.91, "RPBE": -0.76}, "agreement": "The methods agree on the sign. In r²SCAN, PBEsol and RPBE the interface binds the guest. They span 0.16 eV, or 17% of the largest."}, "cohesion": {"method": "The cell is parted between its two materials by 13 Å of vacuum, with a dipole correction, and relaxed. The change in the work of separation is the guest's energy on the faces less that in its lowest form at the interface (Rice and Wang's measure), so a positive one strengthens it and a negative one embrittles it. This is ideal brittle parting, with no plasticity, and it matters only as far as the guest gathers there. r²SCAN relaxed 4 of the potential's forms on the faces. The two materials stay joined at the cell's second interface.", "lab_check": "This sort missed its lab check, of the sign of a guest's effect on adhesion. With the guest in the lowest form that counted on either face, r²SCAN (in some cases r²SCAN+rVV10) had the right sign in 12 of 13 cases where it lowers a measured adhesion, and in 6 of 11 where it raises one (3 of 11 before we found values on oxides' faces unsound, and stopped counting them). With the guest kept on the wire's face those were 9 of 13 and 9 of 11. Most of the measurements are loose, and a bare face can be far more reactive than a real one.", "doubts": ["Some of these results are doubtful; see the notes after them."], "with_the_guest_on_the_face_of_the_wire": {"form": "added, 0.6 Å beneath the outermost plane of the face of Al3Sc, near a site of Al, whose atom it has pushed out", "r²SCAN": {"site_without_the_guest": {"neighbours": "6 Al at a mean 2.91 Å and 3 Sc at a mean 2.95 Å"}, "guest_off_that_site_A": 0.78, "guest_to_neighbours_A": {"Al": [2.13, 2.34, 2.35, 2.41, 2.41], "Sc": [2.72, 2.77, 2.78]}, "guest_Voronoi_volume_A3": 13.3, "largest_move_of_the_host_but_for_the_pushed_atom_A": 0.41, "guest_Bader_charge_e": -2.83, "change_in_work_function_eV": -0.05, "segregation_energy_eV": -1.04}, "change_in_work_of_separation_eV_per_guest": {"r²SCAN": -0.11, "PBEsol": 0.04, "RPBE": 0.0}, "at_this_coverage": {"r²SCAN": {"J_m2": -0.02, "percent_of_the_clean_work": -0.5}}, "agreement": "In r²SCAN it lowers the work of this parting, which isn't the easiest. In PBEsol and RPBE the value is within 0.05 eV of zero. They span 0.15 eV, or 136% of the largest."}, "with_the_guest_on_the_face_of_the_other_material": {"form": "added, 1.4 Å beyond the outermost plane of the face of TaN", "r²SCAN": {"guest_to_neighbours_A": {"Ta": [2.18, 2.18, 2.19]}, "largest_move_of_the_host_A": 0.05, "guest_Bader_charge_e": -1.23, "change_in_work_function_eV": -0.04, "segregation_energy_eV": -1.46}, "change_in_work_of_separation_eV_per_guest": {"r²SCAN": -0.54, "PBEsol": -0.09, "RPBE": -0.47}, "at_this_coverage": {"r²SCAN": {"J_m2": -0.1, "percent_of_the_clean_work": -2.3}}, "agreement": "The methods agree on the sign. In r²SCAN, PBEsol and RPBE it lowers the work of separation of the interface. They span 0.45 eV, or 83% of the largest."}, "notes_on_the_results": {"doubts": ["In r²SCAN, on the faces, the cell without the guest is magnetic, which may be an artefact.", "The clean Al3Sc parts more easily within itself, so this isn't where the joint would break, and its own atoms may also gain by staying on the other face."]}}, "structure": {"about": "The lowest form at the interface, relaxed in r²SCAN, in Å, from the guest outwards. The interface is normal to z.", "cell": [[8.669, 5.005, 0.0], [-8.669, 5.005, 0.0], [-2.89, 1.668, 25.415]], "atoms": "B 0.00 0.00 0.00; Al 1.70 0.98 -0.75; Al -1.71 0.98 -0.75; Al 0.00 -1.97 -0.75; Ta 0.00 1.64 1.69; Ta 1.42 -0.83 1.69; Ta -1.43 -0.83 1.69; Sc 0.00 0.00 -2.96; Sc 0.00 3.33 -0.86; Sc 2.89 -1.67 -0.86; Sc -2.89 -1.67 -0.86; N 1.45 0.83 3.15; N -1.45 0.83 3.15; N 0.00 -1.68 3.15; Ta 2.93 1.69 1.66; Ta -2.93 1.69 1.66; Ta 0.00 -3.39 1.66; Al 1.46 2.50 -3.14; Al -1.46 2.50 -3.14; Al 2.90 0.01 -3.14; Al -2.90 0.01 -3.14; Al 1.44 -2.52 -3.14; Al -1.44 -2.52 -3.14; Al 4.41 0.82 -0.61; Al -4.41 0.82 -0.61; N 0.00 3.33 3.17; N 2.89 -1.67 3.17; N -2.89 -1.67 3.17; Ta 1.44 4.15 1.72; Ta -1.45 4.15 1.72; Ta 4.32 -0.83 1.72; Ta -4.32 -0.83 1.72; Ta -2.87 -3.33 1.72; Ta 0.00 1.67 4.60; Ta 1.44 -0.84 4.60; Ta -1.45 -0.84 4.60; N 2.89 3.33 3.17; N -2.90 3.33 3.17; N 4.33 0.84 3.17; N -4.34 0.84 3.17; Ta 2.89 1.66 4.60; Ta -2.89 1.66 4.60; Ta 0.00 -3.34 4.60; Al 0.00 1.65 -5.46; Al 1.43 -0.83 -5.46; Al -1.43 -0.83 -5.46; Al 4.31 2.48 -3.13; Al 0.00 -4.98 -3.12; Al 4.36 -2.52 -3.12; Al 5.75 -1.60 -0.62; Al -5.75 -1.60 -0.62; Ta -5.80 1.67 1.72; N 1.45 0.83 6.05; N -1.45 0.83 6.05; N 0.00 -1.67 6.05; Ta 1.44 4.17 4.61; Ta -1.45 4.17 4.61; Ta 4.33 -0.84 4.61; Ta -4.33 -0.84 4.61; Sc -2.89 1.67 -5.48; Sc 2.89 1.67 -5.48; Sc 0.00 -3.35 -5.48; Sc 5.78 0.00 -3.11; Sc -5.78 0.00 -3.11; N 0.00 3.33 6.05; N 2.89 -1.67 6.05; N -2.89 -1.67 6.05; Al 1.45 4.17 -5.49; Al 4.34 -0.84 -5.49; Al -4.34 -0.84 -5.49; Al 2.89 -3.34 -5.49; Al 7.18 0.77 -0.61; Al -7.18 0.77 -0.61; N 2.89 3.33 6.06; N -2.89 3.33 6.06; N 4.33 0.83 6.06; N -4.33 0.83 6.06; Ta 5.78 1.66 4.61; Ta -5.78 1.66 4.61; Ta 0.00 1.66 7.50; Ta 1.44 -0.84 7.50; Ta -1.45 -0.84 7.50; N 7.23 0.83 3.17; N -7.23 0.83 3.17; Al 1.44 0.83 -7.84; Al -1.44 0.83 -7.83; Al 0.00 -1.67 -7.84; Al 5.78 1.66 -5.49; Ta 2.89 1.66 7.51; Ta -2.89 1.66 7.51; Ta 0.00 -3.34 7.51; Sc 0.00 3.33 -7.86; Sc 2.88 -1.67 -7.86; Sc -2.89 -1.67 -7.86; Ta 1.44 4.17 7.51; Ta -1.45 4.17 7.51; Ta 4.33 -0.84 7.51; Ta -4.34 -0.84 7.51; Al 4.34 0.83 -7.84; Al -4.34 0.83 -7.84; Al 1.45 -4.18 -7.85; N 1.45 0.83 8.95; N -1.45 0.83 8.95; N 0.00 -1.68 8.95; Al 7.22 -0.84 -5.49; N 7.23 0.83 6.06; N -7.23 0.83 6.06; N 0.00 3.33 8.94; N 2.89 -1.67 8.94; N -2.89 -1.67 8.94; Ta 5.78 1.66 7.51; Ta -5.78 1.66 7.51; Al 5.78 -1.67 -7.85; Al -5.78 -1.67 -7.85; N 2.89 3.32 8.95; N -2.89 3.32 8.95; N 4.33 0.83 8.95; N -4.33 0.83 8.95; N -1.44 -4.17 8.95; Sc 0.00 -0.01 -10.23; Ta 0.00 1.66 10.40; Ta 1.44 -0.84 10.40; Ta -1.44 -0.84 10.40; Al -1.43 2.51 -10.21; Al 2.89 -0.03 -10.21; Al 1.42 2.51 -10.21; Al -2.89 -0.03 -10.21; Al 1.46 -2.50 -10.21; Al -1.47 -2.50 -10.21; Al 7.22 0.82 -7.84; Ta 2.89 1.66 10.45; Ta -2.89 1.66 10.45; Ta 0.00 -3.34 10.45; Ta 1.45 4.17 10.40; Ta -1.45 4.17 10.40; Ta 4.34 -0.84 10.40; Ta -4.34 -0.84 10.40; Al 4.31 -2.50 -10.21; Al -4.32 -2.50 -10.21; N -7.23 0.83 8.95; Sc 5.78 -0.01 -10.24; Sc -5.78 -0.01 -10.24; Ta 5.78 1.66 10.40; Ta -5.78 1.66 10.40; Al 0.00 1.73 -12.69; Al 1.50 -0.87 -12.69; Al -1.50 -0.87 -12.69; Sc 2.89 1.66 -12.50; Sc -2.89 1.66 -12.50; Sc 0.00 -3.34 -12.50; Al 8.67 -0.03 -10.21; Al 1.39 4.13 -12.69; Al 4.28 -0.87 -12.69; Al 2.89 -3.28 -12.69; Al -4.28 -0.87 -12.69; Al -2.89 -3.28 -12.69; Al 7.28 -0.87 -12.69"}, "run_times": ["relaxations with the learned potential PET-MAD, which propose the guest's sites, 4 runs (108 to 156 atoms): 127 to 217 s each on 16 vCPUs (AMD EPYC, Intel Xeon).", "r²SCAN relaxation, 18 runs (108 to 157 atoms): 79 to 1,577 s each on 8 vCPUs (AMD EPYC, Intel Xeon).", "r²SCAN single point, with a search for lower electronic states, in the DFT code, 3 runs (108 to 109 atoms): 355 to 1,056 s each on 8 vCPUs (AMD EPYC, Intel Xeon).", "PBEsol stresses of the perfect crystal, for its lattice, in the DFT code (4 atoms): 5 s on 16 vCPUs (AMD EPYC).", "PBEsol single point, with a search for lower electronic states, in the DFT code, 2 runs (108 to 109 atoms): 137 to 221 s each on 8 vCPUs (AMD EPYC, Intel Xeon).", "RPBE stresses of the perfect crystal, for its lattice, in the DFT code (4 atoms): 5 s on 16 vCPUs (AMD EPYC).", "RPBE single point, with a search for lower electronic states, in the DFT code, 2 runs (108 to 109 atoms): 166 to 266 s each on 8 vCPUs (AMD EPYC, Intel Xeon).", "r²SCAN single point, with a search for lower electronic states, in the DFT code, 6 runs (156 to 157 atoms): 670 to 1,537 s each on 16 vCPUs (AMD EPYC, Intel Xeon).", "PBEsol single point, with a search for lower electronic states, in the DFT code, 2 runs (156 to 157 atoms): 475 to 716 s each on 16 vCPUs (AMD EPYC, Intel Xeon).", "RPBE single point, with a search for lower electronic states, in the DFT code, 2 runs (156 to 157 atoms): 567 to 575 s each on 16 vCPUs (AMD EPYC).", "r²SCAN single point, with a search for lower electronic states, in the DFT code (156 atoms): 251 s on one H200.", "r²SCAN single point, with a search for lower electronic states, in the DFT code (157 atoms): 4,612 s on 32 vCPUs (Intel Xeon).", "r²SCAN single point, with a search for lower electronic states, in the DFT code, in which at least one calculation stopped for want of memory (157 atoms): 6,715 s on 32 vCPUs (Intel Xeon).", "r²SCAN single point, with a search for lower electronic states, in the DFT code (157 atoms): 219 s on one H100.", "PBEsol single point, with a search for lower electronic states, in the DFT code, 2 runs (157 atoms): 42 to 54 s each on one H100.", "PBEsol single point, with a search for lower electronic states, in the DFT code (156 atoms): 45 s on one H200.", "RPBE single point, with a search for lower electronic states, in the DFT code, 2 runs (157 atoms): 52 to 53 s each on one H100.", "RPBE single point, with a search for lower electronic states, in the DFT code (156 atoms): 47 s on one H200."]}